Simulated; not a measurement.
{"formula": "NiAuF", "space_group": "Pmn2_1", "property": "magnetocrystalline anisotropy and orbital moments", "method": {"name": "r²SCAN with spin–orbit coupling, by second variation with a local stand-in for r²SCAN's exchange–correlation kernel in the spins' response", "program": "dft", "known_error": "On 20 ferromagnetic metals in our tests, given their measured structures and orders, it had the measured easy direction for 15 and the anisotropy constant within a factor of two for 10, but another order can reverse its sign."}, "notes": ["The finest k-mesh has 4,000 points, with 59 empty bands and a smearing of 0.1 eV.", "The remaining notes are on the crystal's structure and ground state.", "Without a U, r²SCAN can turn an insulating oxide or halide with moments into a metal.", "r²SCAN can give a metal moments that are too large, or that the real one lacks, and can choose the wrong order."], "values": {"anisotropy_constant_MJ_per_m3": null}, "structure": {"cell": {"a": 2.846, "b": 6.611, "c": 4.603}, "sites": [["Ni", "2a", 0, 0.1862, 0], ["Au", "2a", 0, 0.5701, 0.1838], ["F", "2a", 0, 0.9452, 0.7409]], "relaxed_in": "r²SCAN", "starting_structure": "a calculated one from the Alexandria database"}, "ground_state": {"method": "r²SCAN", "program": "dft", "energy_above_hull_meV_per_atom": 266, "magnetic_order": "antiferromagnetic"}, "notes_on_the_results": {"notes": ["None of the figures below is given as a value, since it is an oxide or a halide that comes out as a metal, which is often false and then spoils the anisotropy.", "Spin–orbit coupling is added to the collinear state by second variation. In r²SCAN the spin moments within atomic spheres are Ni ±1.38 μB.", "The easiest direction comes out as a. Spins along c cost 0.023 meV per magnetic atom more, and along b, the hardest, 0.452. The barrier between the first two is K = 0.09 MJ/m³, to within about 0.71 from the k-points and their smearing.", "Orbital moments within atomic spheres, in second variation, with the spins along a and then along c, and positive where parallel to the atom's spin: Ni 0.075 and 0.071 μB.", "In the calculated order, spins are parallel out to 2.85 Å, and opposed in all of the Ni–Ni pairs at 3.66 Å and in none at 4.60 Å. The real crystal's pattern can be another."]}, "run_times": {"this_property": ["r²SCAN single point with force-theorem magnetic anisotropy, 2 runs (6 atoms, 500 k-points, spin-polarised): 52 s and 3.7 min (4,000-point k-mesh for the non-self-consistent bands) on 16 vCPUs (AMD EPYC).", "pymatgen, Ewald sums of magnetic dipoles: 1 s on 4 vCPUs (Intel Xeon).", "Together these used 74 vCPU-minutes."]}}